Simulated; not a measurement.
{"fragment": "SiH3", "formula": "SiH3", "covered_by": "Cl*, 6 in the cell, or 4.8 a nm²", "face": "tetragonal MoSi₂(112)", "about": "Part of a network of reactions for the thermal atomic layer deposition of MoSi2 on itself. The slab was cut from the crystal at rev-vdW-DF2's lattice (a = 3.215, c = 7.867 Å), and is 8.3 Å thick, with its lowest 57% of atoms held and Si outermost. In rev-vdW-DF2 it had the lowest surface energy of 19 endings of 9 low-index faces that aren't polar, each in its smallest cell, at chemical potentials midway between those of the film's equilibria with its two neighbouring solids. In rev-vdW-DF2's tests of this slab with Cl, CO and an adatom, a finer k-mesh than the energies' moved an energy of adsorption by up to 0.02 eV (1.8%), a wider cell (where the site was the same) by 0.03 eV (2.3%), and more held layers by 0.09 eV (7.4%), where the percentages are of those energies' mean size. Its outer atoms shift off their symmetric places, in patterns that lie within 0.02 eV a cell of one another. The film is taken to be this form of the crystal, though it may grow in another, or be amorphous.", "method": "Plane-wave PAW DFT in our DFT code. rev-vdW-DF2 made the structures and vibrations, from starts that learned potentials proposed, and r²SCAN+rVV10, optB88-vdW and RPBE are single points on those structures. optB88-vdW is close kin to rev-vdW-DF2, so their agreement shows little. RPBE has no dispersion, so it binds large fragments too weakly, to the slab and to each other. A star marks what is adsorbed. Energies are electronic, with no zero-point energy unless they say so. PET-MAD ran with D3 dispersion. The slab is Mo24Si60, with its lowest 48 atoms held, in a cell of 1.24 nm² by 25 Å, with a dipole correction. Its k-mesh is 2×2 shifted for structures and 3×3 for energies, which are extrapolated from a Gaussian smearing of 0.2 eV. Each energy had a search for lower electronic states. rev-vdW-DF2's also tested for a magnet, and the other methods have spin only where it found one. In a bond or a structure the slab's atoms are marked (s) and the layer's (l), and z is from the slab's highest atom under the layer alone. Atoms count as bonded within 1.22 times the sum of their covalent radii plus 0.1 Å, and hollows of different stacking aren't told apart. Wavenumbers are with the slab held still, so by the reduced mass the stretch of a bond to one of its atoms is too low, by up to about half where that atom is much the lighter. The layer is held still too, so the stretch of a heavy atom's bond to one of its light atoms can be several times too low. The layer's copies are spectators, and whatever the equation names is added to them. Every structure has that same count, which stay whole on the slab but are arranged anew, and its energy is taken against the layer alone, as its own search arranged it, which needn't be the lowest way. What is added can squeeze the spectators into the rest of a small cell, which can cost more than on a wide face at this coverage. Only a metal atom that is added, bare or in a complex, may bond to spectators, and not if one of its ligands is their like. Any other bond to one counts as another species, and so as another step. Whether such a layer would form, or last at a process's temperature, isn't tested here.", "the_layer_alone_in_rev-vdW-DF2": {"copies_by_their_bonds": {"Cl to 1 Si": 6}}, "known_errors": ["Against 9 binding energies of H, O and small molecules on Ru, Rh and Ir, derived from measurements, the mean absolute error was 0.33 eV (29% of the mean size) in rev-vdW-DF2, 0.49 (43%) in r²SCAN+rVV10, 0.33 (29%) in optB88-vdW and 0.29 (25%) in RPBE. In rev-vdW-DF2, all of them were too strong. RPBE's error is mostly that of NH₃ and two alkanes, which it binds too weakly or not at all. In rev-vdW-DF2, 7 differences between them of over 0.2 eV (0.61 on average) were 25% off, and 100% had the right sign. So rev-vdW-DF2 missed our pass mark (0.2 eV and 25%, with differences under 50% off and 85% right in sign). Trends between faces are barely tested. No measured case had a halogen, a precursor or a large ligand, or was on Mo or a compound.", "That check is of clean faces. Among spectators only two values were checked, water's binding among O on Ru and CO's barrier to burning among O on Rh (with 0.44 of a layer, against the measured 0.5), and the mean absolute error was 0.18 eV (20% of the mean size) in rev-vdW-DF2, 0.33 (37%) in r²SCAN+rVV10, 0.18 (21%) in optB88-vdW and 0.27 (30%) in RPBE. These are too few for a pass.", "A lower arrangement may exist. A fragment that is no step's reactant has seldom had such a start.", "Of 161 random states and tops on covered faces, a search twice as long from another seed found one lower by over 0.1 eV for 29 (18%), by 1.12 eV at most, and only a higher one for 25. It found one for 1 of the 2 that had none.", "In 14 random cases with no spin in the narrower cells, VASP's r²SCAN+rVV10 gave the saddles' heights over their two ends within 0.008 eV of this program's on average (1.0% of their mean size), and 0.04 eV at worst."], "search": "The learned potential PET-MAD relaxed 68 starts, and then 32 changes to the lowest. Some were set aside, as it bonded to a spectator (18 starts); it broke up (1 start). Another learned potential relaxed the lowest again. DFT relaxed 5 of the proposed structures.", "reaction": "SiH4(g) → SiH3* + 0.5 H2(g)", "its_energy_eV": {"covered": {"rev-vdW-DF2": -0.29, "r²SCAN+rVV10": -0.35, "optB88-vdW": -0.37, "RPBE": 0.44, "range": "0.81 eV, 223% of their mean size (0.08 eV without RPBE)", "signs": "differ, but only by RPBE's"}, "clean": {"rev-vdW-DF2": -0.78, "r²SCAN+rVV10": -0.85, "optB88-vdW": -0.8, "RPBE": -0.51}}, "rise_from_the_clean_face_eV": {"rev-vdW-DF2": 0.5, "r²SCAN+rVV10": 0.5, "optB88-vdW": 0.43, "RPBE": 0.95, "range": "0.52 eV, 87% of their mean size (0.07 eV without RPBE)", "signs": "agree"}, "in_rev-vdW-DF2": {"bonded": "Si to 1 Si", "bonded_on_the_clean_face": "Si to 1 Si", "bonds_to_the_slab_Å": {"Si1–Si(s)": [2.36]}, "own_bonds_Å": {"Si1–H2": 1.49, "Si1–H3": 1.49, "Si1–H4": 1.5}, "bader_charge_e": 0.18, "bader_charges_e": {"Si1": 2.07, "H2": -0.63, "H3": -0.63, "H4": -0.63}, "work_function_eV": {"the_layer_alone": 5.84, "with_it": 5.48}, "wavenumbers_cm-1": "55 62 102 277 471 472 812 897 901 2137 2156 2162", "to_the_nearest_spectators_Å": ["H3–Cl(l) 3.48", "H2–Cl(l) 3.51", "H4–Cl(l) 3.68"], "structure_Å": "Si1 0.00 0.00 2.35; H2 -0.90 -0.99 3.01; H3 -0.37 1.39 2.75; H4 1.43 -0.27 2.70; Si(s) -0.19 -0.15 0.00; Cl(l) -0.80 4.84 2.65; Cl(l) -3.37 -3.31 2.08; Cl(l) 3.80 -2.51 0.98"}, "notes_on_the_results": {"doubts": ["SiH3*, with the layer, moves an atom of the slab by about 1.36 Å, so it doesn't simply lie on the face as that was cut."]}, "run_times": ["a search for a fragment's layers with the learned potential PET-MAD (102 atoms): 1,778 s on 16 vCPUs (AMD EPYC).", "anneals by molecular dynamics, and relaxations with a learned potential, and not DFT (90 atoms): 94 s on one shared H100.", "relaxations with a learned potential, and not DFT, 2 runs (90 to 94 atoms): 1 to 2 s each on one shared H100.", "rev-vdW-DF2 relaxation of a slab in our DFT code, 10 runs (90 to 94 atoms): 42 to 1,315 s each on 16 vCPUs (AMD EPYC, Intel Xeon).", "rev-vdW-DF2 single point on a slab in our DFT code, with a search for lower electronic states, 3 runs (90 to 94 atoms): 78 to 375 s each on 16 vCPUs (AMD EPYC, Intel Xeon).", "a search for a fragment's poses with the learned potential PET-MAD (88 atoms): 119 s on 16 vCPUs (AMD EPYC).", "a search for a fragment's poses among spectators with the learned potential PET-MAD (94 atoms): 226 s on 16 vCPUs (Intel Xeon).", "r²SCAN+rVV10 single point on a slab in our DFT code, with a search for lower electronic states, 2 runs (90 to 94 atoms): 88 to 423 s each on 16 vCPUs (AMD EPYC, Intel Xeon).", "optB88-vdW single point on a slab in our DFT code, with a search for lower electronic states, 2 runs (90 to 94 atoms): 33 to 66 s each on 16 vCPUs (AMD EPYC).", "RPBE single point on a slab in our DFT code, with a search for lower electronic states, 2 runs (90 to 94 atoms): 20 to 70 s each on 16 vCPUs (AMD EPYC).", "rev-vdW-DF2 force constants of an adsorbate by finite differences in our DFT code (94 atoms): 944 s on 16 vCPUs (Intel Xeon)."]}